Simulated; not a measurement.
{"formula": "CsUOSe2", "space_group": "P2_1/m", "property": "electric field gradients and quadrupole couplings", "method": {"name": "r²SCAN+rVV10", "program": "dft", "known_error": "In our tests on 74 crystals, none a known magnet or with a U, 83 quadrupole couplings lay typically 10% from the measured ones, but small ones can be far off, and in four salts with nearly degenerate d orbitals Fe's Mössbauer splittings were mostly 1.6 to 3 times too large."}, "notes": ["The gradients are for atoms at rest. Vzz is the tensor's principal value of largest size. A coupling is the size of eQVzz/h, for the isotope's tabulated quadrupole moment Q (Stone, IAEA, INDC(NDS)-0833, 2021). A site's number counts its element's sites in the structure's order.", "Spin–orbit coupling is left out, which can move the gradients at and beside U. In our tests it moved some heavy elements' by next to nothing, and Bi's in Bi₂Se₃ by over half.", "The gradients are those of the magnetic state, whose order, uneven filling of the orbitals or slight distortion can give a site a gradient or an asymmetry that the structure's symmetry forbids. Where it makes a site's atoms differ, the largest is given. An NQR line leaves out the hyperfine field of that order, which would split it.", "The remaining notes are on the crystal's structure and ground state.", "A partly filled 5f shell has several states in r²SCAN, and a calculation can end in one that is up to 0.1 eV per atom above the lowest, with another gap and another ranking of the magnetic orders.", "The ground state's moments on uranium are the spins alone, without the orbital moments that spin–orbit coupling brings. The real moments on uranium, and their order, may be quite different, or they may vanish.", "r²SCAN puts the filled 5f levels of uranium too high and the empty ones too low, so the real gap may be much wider than r²SCAN's.", "With spin–orbit coupling a gap in r²SCAN+rVV10 is usually too narrow, so it needn't be nearer the real one than the gap without.", "r²SCAN+rVV10 can choose the wrong magnetic order, or give one to a crystal that really has none."], "caution": "Some of these results are doubtful; see the notes after them.", "structure": {"cell": {"a": 7.938, "b": 4.278, "c": 9.516, "beta": 105.15}, "sites": [["Cs", "2e", 0.1868, 0.25, 0.3202], ["U", "2e", 0.3129, 0.25, 0.8342], ["O", "2e", 0.074, 0.25, 0.7833], ["Se", "2e", 0.665, 0.25, 0.3505], ["Se", "2e", 0.681, 0.25, 0.9574]], "relaxed_in": "r²SCAN+rVV10", "starting_structure": "a calculated one from the Alexandria database"}, "values": {"sites": {"Cs": {"Vzz_1e21_V_per_m2": -4.7, "asymmetry": 0.47, "isotope": "133Cs", "quadrupole_coupling_size_MHz": 0.39, "highest_NQR_line_MHz": 0.082}, "U": {"Vzz_1e21_V_per_m2": null}, "O": {"Vzz_1e21_V_per_m2": -1.01, "asymmetry": 0.23, "Vzz_axis": "towards a neighbouring U", "isotope": "17O", "quadrupole_coupling_size_MHz": 0.624, "highest_NQR_line_MHz": 0.185}, "Se1": {"Vzz_1e21_V_per_m2": -3.45, "asymmetry": 0.14}, "Se2": {"Vzz_1e21_V_per_m2": -2.04, "asymmetry": 0.88}}}, "ground_state": {"method": "r²SCAN+rVV10", "program": "dft", "energy_above_hull_meV_per_atom": 64, "magnetic_order": "antiferromagnetic"}, "notes_on_the_results": {"notes": ["In 10²¹ V/m², Vzz comes out as +15.2 (asymmetry 0.36) at U. That isn't given as a value, since the f shell may be partly filled, and this calculation can't be relied on for which of its orbitals are filled.", "By Löwdin's projections, O's p orbital along the axis of Vzz holds 1.49 electrons, and the two across it 1.53 each on average. These counts move charge from anions to cations, so they compare only between sites with like neighbours, and to about 0.03 electron. In our tests an imbalance of under 0.2 electron followed the gradient poorly.", "Where the asymmetry is near 1, Vzz's sign and axis say little."]}, "run_times": {"this_property": ["r²SCAN+rVV10 single point with electric field gradients (20 atoms, 60 k-points, spin-polarised): 2.9 min on 16 vCPUs (Intel Xeon).", "r²SCAN+rVV10 single point (20 atoms, 60 k-points, spin-polarised): 2.6 min on 16 vCPUs (Intel Xeon).", "Together these used 89 vCPU-minutes."]}}